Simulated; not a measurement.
{"formula": "MgTiAl2", "space_group": "P4/mmm", "property": "plasma frequency and Fermi velocity", "method": {"name": "r²SCAN", "program": "The DFT code and BoltzTraP2 26.3.1", "known_error": "In our tests on 28 metals, its plasma frequencies missed the measured ones by 13% in the median and were mostly too high, most of all in the magnets Fe and FeSn, at 1.7 and 2.6 times the measured."}, "notes": ["BoltzTraP2 interpolated the bands from 972 irreducible k-points. The sums over the Fermi surface are at 300 K, without spin–orbit coupling. The plasma frequency is Drude's, unscreened. All electrons are taken to have one mean free path λ, which isn't calculated. Correlations that make electrons heavier are left out.", "These are the figures of the magnetic order that is given, and can change much with that order."], "caution": "The crystal's structure or ground state is in some doubt; see the notes after the results.", "structure": {"cell": {"a": 4.099, "c": 3.998}, "sites": [["Mg", "1a", 0, 0, 0], ["Ti", "1c", 0.5, 0.5, 0], ["Al", "2e", 0, 0.5, 0.5]], "relaxed_in": "r²SCAN", "starting_structure": "a calculated one from the Alexandria database"}, "values": {"plasma_frequency_eV": 3.03, "rms_fermi_velocity_1e5_m_per_s": 4.8, "resistivity_times_mean_free_path_1e-16_ohm_m2": 27.8, "lowest_plasma_frequency_eV": 2.66, "highest_plasma_frequency_eV": 3.65, "resistivity_times_mean_free_path_along_best_axis_1e-16_ohm_m2": 19.5, "resistivity_times_mean_free_path_along_worst_axis_1e-16_ohm_m2": 35.2}, "ground_state": {"method": "r²SCAN", "program": "dft", "energy_above_hull_meV_per_atom": 83, "magnetic_order": "antiferromagnetic"}, "notes_on_the_results": {"notes": ["The plasma frequency is 2.66 eV in the ab plane and 3.65 along c, with a root mean square of 3.03. On their own k-mesh, these sums have 0.26 states per eV and atom at the Fermi level.", "The resistivity times λ is 35.2 × 10⁻¹⁶ Ω m² in the ab plane and 19.5 along c, with a harmonic mean of 27.8.", "The remaining notes are on the crystal's structure and ground state.", "Only some starts reach its moments, and DFT often gives such a metal moments that the real one lacks, so this one's may not be real."]}, "run_times": {"this_property": ["r²SCAN single point with band energies, 7 runs (8 atoms, 1,536 k-points, spin-polarised): from 8 s (bands at 69 k-points) to 19 s (bands at 972 k-points) on 16 vCPUs (AMD EPYC), summing to 93 s.", "BoltzTraP2, band interpolation and Boltzmann transport, 4 runs (8 atoms, 10 bands): from 6 s (69 irreducible k-points) to 13 s (972 irreducible k-points) on 4 vCPUs (AMD EPYC), summing to 35 s.", "Together these used 27 vCPU-minutes."]}}